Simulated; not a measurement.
{"series": "on hydroxylated wurtzite ZnO(0001), with 5.6 bridging OH per nm²: first M(NMe₂)₃ binds at O–H and loses NMe₂ as HNMe₂; and in this step H₂O replaces the grafted group's NMe₂ with OH, releasing HNMe₂", "what_changes": "the central atom M", "about": "These values are gathered from the members' own records, and the series may have further members that aren't given here. A pair of members is compared in the methods that have both. The methods disagree on it if two put it in opposite orders, each by more than any stated margin, and it's otherwise too close to tell if one is within that margin. Signs are counted likewise. A percentage is null where the mean size is within the margin. Agreement between methods doesn't show that they're right.", "quantities": [{"quantity": "the barrier from the lowest earlier minimum on the surface to the saddle, in eV", "methods_and_checks": ["Plane-wave PAW DFT on slabs in the DFT code, with no zero-point terms. A learned potential proposed the structures, r²SCAN+rVV10 converged them, and any other method is a single point on those. This sort of step missed our check against measurements. Against 4 measured apparent activation energies, of silanes with silica's OH and of water with Al–CH₃, with zero-point terms added, r²SCAN+rVV10 was off by 0.27 eV on average (31% of their mean size), and too low in 2. On the same structures the error was 0.26 eV (30%) in HSE06-D3(BJ), 0.28 eV (33%) in rev-vdW-DF2, 0.48 eV (56%) in RPBE. Of 5 differences over 0.3 eV between those cases, r²SCAN+rVV10 had the right sign in 3, and was off by 0.45 eV (55%) on average. One reference was measured in supercritical CO₂, and one is our slope through two measured rates. No barrier of a metal precursor, or on a nitride, was checked. As a rough test of energies, one molecule's ligand exchanges in r²SCAN+rVV10 released this share of a whole cycle's measured heat, which includes the film's condensation: 72% for Al₂O₃. RPBE has no dispersion term, so can put a state that dispersion binds, as it does a large adsorbed molecule, far too high. The methods' agreement is therefore also counted without it."], "members": [{"member": "Ga", "note": "Its own record lists a doubt. It counts from the gas bound at another site.", "r²SCAN+rVV10": 1.23, "HSE06-D3(BJ)": 1.32, "rev-vdW-DF2": 1.16, "RPBE": 1.09}, {"member": "In", "note": "Its own record lists a doubt. Its barrier is out of a deeper well, in which a bond has already changed.", "r²SCAN+rVV10": 0.11, "HSE06-D3(BJ)": 0.18, "rev-vdW-DF2": 0.16, "RPBE": 0.35}], "agreement": {"margin": 0.03, "all methods but RPBE": {"on_each_member's_sign": {"agree": 2, "disagree": 0}, "on_each_pair's_order": {"agree": 1, "disagree": 0}}, "all methods": {"on_each_member's_sign": {"agree": 2, "disagree": 0}, "on_each_pair's_order": {"agree": 1, "disagree": 0}}, "HSE06-D3(BJ) against r²SCAN+rVV10": {"on_each_member's_sign": {"agree": 2, "disagree": 0}, "on_each_pair's_order": {"agree": 1, "disagree": 0}, "mean_difference": 0.08, "mean_absolute_difference_as_percent_of_the_mean_size": 11.9, "mean_absolute_difference_in_changes_between_members_as_percent_of_their_mean_size": 1.8}, "rev-vdW-DF2 against r²SCAN+rVV10": {"on_each_member's_sign": {"agree": 2, "disagree": 0}, "on_each_pair's_order": {"agree": 1, "disagree": 0}, "mean_difference": -0.01, "mean_absolute_difference_as_percent_of_the_mean_size": 9.0, "mean_absolute_difference_in_changes_between_members_as_percent_of_their_mean_size": 10.7}, "RPBE against r²SCAN+rVV10": {"on_each_member's_sign": {"agree": 2, "disagree": 0}, "on_each_pair's_order": {"agree": 1, "disagree": 0}, "mean_difference": 0.05, "mean_absolute_difference_as_percent_of_the_mean_size": 28.4, "mean_absolute_difference_in_changes_between_members_as_percent_of_their_mean_size": 33.9}}}, {"quantity": "the largest rise on the whole way from the reactants to the products, any desorption included, in eV", "methods_and_checks": ["Plane-wave PAW DFT on slabs in the DFT code, with no zero-point terms. A learned potential proposed the structures, r²SCAN+rVV10 converged them, and any other method is a single point on those. This sort of step missed our check against measurements. Against 4 measured apparent activation energies, of silanes with silica's OH and of water with Al–CH₃, with zero-point terms added, r²SCAN+rVV10 was off by 0.27 eV on average (31% of their mean size), and too low in 2. On the same structures the error was 0.26 eV (30%) in HSE06-D3(BJ), 0.28 eV (33%) in rev-vdW-DF2, 0.48 eV (56%) in RPBE. Of 5 differences over 0.3 eV between those cases, r²SCAN+rVV10 had the right sign in 3, and was off by 0.45 eV (55%) on average. One reference was measured in supercritical CO₂, and one is our slope through two measured rates. No barrier of a metal precursor, or on a nitride, was checked. As a rough test of energies, one molecule's ligand exchanges in r²SCAN+rVV10 released this share of a whole cycle's measured heat, which includes the film's condensation: 72% for Al₂O₃. RPBE has no dispersion term, so can put a state that dispersion binds, as it does a large adsorbed molecule, far too high. The methods' agreement is therefore also counted without it."], "members": [{"member": "Ga", "note": "Its own record lists a doubt. It counts from the gas bound at another site.", "r²SCAN+rVV10": 1.23, "HSE06-D3(BJ)": 1.32, "rev-vdW-DF2": 1.16, "RPBE": 1.09}, {"member": "In", "note": "Its own record lists a doubt. Its barrier is out of a deeper well, in which a bond has already changed.", "r²SCAN+rVV10": 1.44, "HSE06-D3(BJ)": 1.51, "rev-vdW-DF2": 1.4, "RPBE": 0.91}], "agreement": {"margin": 0.03, "all methods but RPBE": {"on_each_member's_sign": {"agree": 2, "disagree": 0}, "on_each_pair's_order": {"agree": 1, "disagree": 0}}, "all methods": {"on_each_member's_sign": {"agree": 2, "disagree": 0}, "on_each_pair's_order": {"agree": 0, "disagree": 1}}, "HSE06-D3(BJ) against r²SCAN+rVV10": {"on_each_member's_sign": {"agree": 2, "disagree": 0}, "on_each_pair's_order": {"agree": 1, "disagree": 0}, "mean_difference": 0.08, "mean_absolute_difference_as_percent_of_the_mean_size": 6.0, "mean_absolute_difference_in_changes_between_members_as_percent_of_their_mean_size": 9.5}, "rev-vdW-DF2 against r²SCAN+rVV10": {"on_each_member's_sign": {"agree": 2, "disagree": 0}, "on_each_pair's_order": {"agree": 1, "disagree": 0}, "mean_difference": -0.055, "mean_absolute_difference_as_percent_of_the_mean_size": 4.1, "mean_absolute_difference_in_changes_between_members_as_percent_of_their_mean_size": 14.3}, "RPBE against r²SCAN+rVV10": {"on_each_member's_sign": {"agree": 2, "disagree": 0}, "on_each_pair's_order": {"agree": 0, "disagree": 1}, "mean_difference": -0.335, "mean_absolute_difference_as_percent_of_the_mean_size": 25.1, "mean_absolute_difference_in_changes_between_members_as_percent_of_their_mean_size": 185.7}}}, {"quantity": "the saddle's energy from the gas, in eV", "methods_and_checks": ["Plane-wave PAW DFT on slabs in the DFT code, with no zero-point terms. A learned potential proposed the structures, r²SCAN+rVV10 converged them, and any other method is a single point on those. This sort of step missed our check against measurements. Against 4 measured apparent activation energies, of silanes with silica's OH and of water with Al–CH₃, with zero-point terms added, r²SCAN+rVV10 was off by 0.27 eV on average (31% of their mean size), and too low in 2. On the same structures the error was 0.26 eV (30%) in HSE06-D3(BJ), 0.28 eV (33%) in rev-vdW-DF2, 0.48 eV (56%) in RPBE. Of 5 differences over 0.3 eV between those cases, r²SCAN+rVV10 had the right sign in 3, and was off by 0.45 eV (55%) on average. One reference was measured in supercritical CO₂, and one is our slope through two measured rates. No barrier of a metal precursor, or on a nitride, was checked. As a rough test of energies, one molecule's ligand exchanges in r²SCAN+rVV10 released this share of a whole cycle's measured heat, which includes the film's condensation: 72% for Al₂O₃. RPBE has no dispersion term, so can put a state that dispersion binds, as it does a large adsorbed molecule, far too high. The methods' agreement is therefore also counted without it."], "members": [{"member": "Ga", "note": "Its own record lists a doubt.", "r²SCAN+rVV10": -0.12, "HSE06-D3(BJ)": 0.03, "rev-vdW-DF2": -0.05, "RPBE": 0.42}, {"member": "In", "note": "Its own record lists a doubt. Its barrier is out of a deeper well, in which a bond has already changed.", "r²SCAN+rVV10": -1.14, "HSE06-D3(BJ)": -0.98, "rev-vdW-DF2": -1.0, "RPBE": -0.26}], "agreement": {"margin": 0.03, "all methods but RPBE": {"on_each_member's_sign": {"agree": 1, "disagree": 0, "too_close_to_tell": 1}, "on_each_pair's_order": {"agree": 1, "disagree": 0}}, "all methods": {"on_each_member's_sign": {"agree": 1, "disagree": 1}, "on_each_pair's_order": {"agree": 1, "disagree": 0}}, "HSE06-D3(BJ) against r²SCAN+rVV10": {"on_each_member's_sign": {"agree": 1, "disagree": 0, "too_close_to_tell": 1}, "on_each_pair's_order": {"agree": 1, "disagree": 0}, "mean_difference": 0.155, "mean_absolute_difference_as_percent_of_the_mean_size": 24.6, "mean_absolute_difference_in_changes_between_members_as_percent_of_their_mean_size": 1.0}, "rev-vdW-DF2 against r²SCAN+rVV10": {"on_each_member's_sign": {"agree": 2, "disagree": 0}, "on_each_pair's_order": {"agree": 1, "disagree": 0}, "mean_difference": 0.105, "mean_absolute_difference_as_percent_of_the_mean_size": 16.7, "mean_absolute_difference_in_changes_between_members_as_percent_of_their_mean_size": 6.9}, "RPBE against r²SCAN+rVV10": {"on_each_member's_sign": {"agree": 1, "disagree": 1}, "on_each_pair's_order": {"agree": 1, "disagree": 0}, "mean_difference": 0.71, "mean_absolute_difference_as_percent_of_the_mean_size": 112.7, "mean_absolute_difference_in_changes_between_members_as_percent_of_their_mean_size": 33.3}}}, {"quantity": "the adsorption energy, in eV", "methods_and_checks": ["Plane-wave PAW DFT on slabs in the DFT code, with no zero-point terms. A learned potential proposed the structures, r²SCAN+rVV10 converged them, and any other method is a single point on those. This sort of step missed our check against measurements. Against 4 measured apparent activation energies, of silanes with silica's OH and of water with Al–CH₃, with zero-point terms added, r²SCAN+rVV10 was off by 0.27 eV on average (31% of their mean size), and too low in 2. On the same structures the error was 0.26 eV (30%) in HSE06-D3(BJ), 0.28 eV (33%) in rev-vdW-DF2, 0.48 eV (56%) in RPBE. Of 5 differences over 0.3 eV between those cases, r²SCAN+rVV10 had the right sign in 3, and was off by 0.45 eV (55%) on average. One reference was measured in supercritical CO₂, and one is our slope through two measured rates. No barrier of a metal precursor, or on a nitride, was checked. As a rough test of energies, one molecule's ligand exchanges in r²SCAN+rVV10 released this share of a whole cycle's measured heat, which includes the film's condensation: 72% for Al₂O₃. RPBE has no dispersion term, so can put a state that dispersion binds, as it does a large adsorbed molecule, far too high. The methods' agreement is therefore also counted without it."], "members": [{"member": "Ga", "note": "Its own record lists a doubt. In its adsorbed state a bond of the surface's own has already changed.", "r²SCAN+rVV10": -1.35, "HSE06-D3(BJ)": -1.29, "rev-vdW-DF2": -1.2, "RPBE": -0.67}, {"member": "In", "note": "Its own record lists a doubt. In its adsorbed state a bond of the surface's own has already changed. Its barrier is out of a deeper well, in which a bond has already changed.", "r²SCAN+rVV10": -1.24, "HSE06-D3(BJ)": -1.17, "rev-vdW-DF2": -1.15, "RPBE": -0.61}], "agreement": {"margin": 0.03, "all methods but RPBE": {"on_each_member's_sign": {"agree": 2, "disagree": 0}, "on_each_pair's_order": {"agree": 1, "disagree": 0}}, "all methods": {"on_each_member's_sign": {"agree": 2, "disagree": 0}, "on_each_pair's_order": {"agree": 1, "disagree": 0}}, "HSE06-D3(BJ) against r²SCAN+rVV10": {"on_each_member's_sign": {"agree": 2, "disagree": 0}, "on_each_pair's_order": {"agree": 1, "disagree": 0}, "mean_difference": 0.065, "mean_absolute_difference_as_percent_of_the_mean_size": 5.0, "mean_absolute_difference_in_changes_between_members_as_percent_of_their_mean_size": 9.1}, "rev-vdW-DF2 against r²SCAN+rVV10": {"on_each_member's_sign": {"agree": 2, "disagree": 0}, "on_each_pair's_order": {"agree": 1, "disagree": 0}, "mean_difference": 0.12, "mean_absolute_difference_as_percent_of_the_mean_size": 9.3, "mean_absolute_difference_in_changes_between_members_as_percent_of_their_mean_size": 54.5}, "RPBE against r²SCAN+rVV10": {"on_each_member's_sign": {"agree": 2, "disagree": 0}, "on_each_pair's_order": {"agree": 1, "disagree": 0}, "mean_difference": 0.655, "mean_absolute_difference_as_percent_of_the_mean_size": 50.6, "mean_absolute_difference_in_changes_between_members_as_percent_of_their_mean_size": 45.5}}}, {"quantity": "the reaction energy, in eV", "methods_and_checks": ["Plane-wave PAW DFT on slabs in the DFT code, with no zero-point terms. A learned potential proposed the structures, r²SCAN+rVV10 converged them, and any other method is a single point on those. This sort of step missed our check against measurements. Against 4 measured apparent activation energies, of silanes with silica's OH and of water with Al–CH₃, with zero-point terms added, r²SCAN+rVV10 was off by 0.27 eV on average (31% of their mean size), and too low in 2. On the same structures the error was 0.26 eV (30%) in HSE06-D3(BJ), 0.28 eV (33%) in rev-vdW-DF2, 0.48 eV (56%) in RPBE. Of 5 differences over 0.3 eV between those cases, r²SCAN+rVV10 had the right sign in 3, and was off by 0.45 eV (55%) on average. One reference was measured in supercritical CO₂, and one is our slope through two measured rates. No barrier of a metal precursor, or on a nitride, was checked. As a rough test of energies, one molecule's ligand exchanges in r²SCAN+rVV10 released this share of a whole cycle's measured heat, which includes the film's condensation: 72% for Al₂O₃. RPBE has no dispersion term, so can put a state that dispersion binds, as it does a large adsorbed molecule, far too high. The methods' agreement is therefore also counted without it."], "members": [{"member": "Ga", "note": "Its own record lists a doubt.", "r²SCAN+rVV10": -0.42, "HSE06-D3(BJ)": -0.37, "rev-vdW-DF2": -0.38, "RPBE": -0.58}, {"member": "In", "note": "Its own record lists a doubt. Its barrier is out of a deeper well, in which a bond has already changed.", "r²SCAN+rVV10": -0.39, "HSE06-D3(BJ)": -0.34, "rev-vdW-DF2": -0.35, "RPBE": -0.53}], "agreement": {"margin": 0.03, "all methods but RPBE": {"on_each_member's_sign": {"agree": 2, "disagree": 0}, "on_each_pair's_order": {"agree": 0, "disagree": 0, "too_close_to_tell": 1}}, "all methods": {"on_each_member's_sign": {"agree": 2, "disagree": 0}, "on_each_pair's_order": {"agree": 0, "disagree": 0, "too_close_to_tell": 1}}, "HSE06-D3(BJ) against r²SCAN+rVV10": {"on_each_member's_sign": {"agree": 2, "disagree": 0}, "on_each_pair's_order": {"agree": 0, "disagree": 0, "too_close_to_tell": 1}, "mean_difference": 0.05, "mean_absolute_difference_as_percent_of_the_mean_size": 12.3, "mean_absolute_difference_in_changes_between_members_as_percent_of_their_mean_size": null}, "rev-vdW-DF2 against r²SCAN+rVV10": {"on_each_member's_sign": {"agree": 2, "disagree": 0}, "on_each_pair's_order": {"agree": 0, "disagree": 0, "too_close_to_tell": 1}, "mean_difference": 0.04, "mean_absolute_difference_as_percent_of_the_mean_size": 9.9, "mean_absolute_difference_in_changes_between_members_as_percent_of_their_mean_size": null}, "RPBE against r²SCAN+rVV10": {"on_each_member's_sign": {"agree": 2, "disagree": 0}, "on_each_pair's_order": {"agree": 0, "disagree": 0, "too_close_to_tell": 1}, "mean_difference": -0.15, "mean_absolute_difference_as_percent_of_the_mean_size": 37.0, "mean_absolute_difference_in_changes_between_members_as_percent_of_their_mean_size": null}}}]}